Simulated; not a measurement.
{"formula": "YMn4B4", "space_group": "P2/c", "property": "altermagnetism and spin splitting", "method": {"name": "r²SCAN", "program": "The DFT code and BoltzTraP2 26.3.1", "known_error": "Its classing of a given order agreed with a second analysis for all 137 antiferromagnets in our tests, and r²SCAN overstated the largest splitting by 40% in the one metal that we set against photoemission (Yang et al., arXiv:2405.12575)."}, "notes": ["The remaining notes are on the crystal's structure and ground state.", "r²SCAN can give a metal moments that are too large, or that the real one lacks, and can choose the wrong order."], "caution": "The crystal's structure or ground state is in some doubt; see the notes after the results.", "values": {"is_altermagnet": true, "largest_spin_moment_within_a_sphere_μB": 2.16, "wave_type": "d", "mean_splitting_in_the_top_1_eV_of_filled_states_eV": 0.05, "mean_splitting_in_the_bottom_1_eV_of_empty_states_eV": 0.059, "largest_splitting_in_those_filled_states_eV": 0.345, "largest_spin_polarisation_of_a_current_percent": 32, "is_clearly_below_other_sorts_of_order": false}, "structure": {"cell": {"a": 7.087, "b": 3.943, "c": 9.944, "beta": 134.55}, "sites": [["Y", "2e", 0, 0.2189, 0.25], ["Mn", "4g", 0.2513, 0.1333, 0.1211], ["Mn", "4g", 0.4761, 0.3683, 0.862], ["B", "4g", 0.1259, 0.3603, 0.5761], ["B", "4g", 0.4893, 0.1329, 0.0642]], "relaxed_in": "r²SCAN", "starting_structure": "a calculated one from the Alexandria database"}, "ground_state": {"method": "r²SCAN", "program": "dft", "energy_above_hull_meV_per_atom": 78, "magnetic_order": "antiferromagnetic"}, "notes_on_the_results": {"notes": ["In the calculated order, spins are opposed in all of the Mn2–Mn2 pairs at 2.48 Å and in all of the Mn1–Mn1 pairs at 2.51 Å. An element's sites are numbered as they come in the structure. The real crystal's pattern can be another.", "It is an altermagnet, of d-wave type. No translation or inversion takes one spin's atoms to the other's, but a twofold rotation does. So the two spins' bands are split, with a sign that changes across two surfaces through Γ. Of the orders that were searched, the best that isn't an altermagnet lies 8.3 meV per Mn higher. An order that alternates from cell to cell is no altermagnet. For each of the 7 distinct ways to double the cell, the one that is most like this order was also run, with no atom moved from this order's own relaxed structure. The one that alternates across the (1 0 −1) planes couldn't be compared, since a run failed or didn't keep the moments. So the altermagnet isn't ranked against other sorts of order.", "The splittings leave out spin–orbit coupling, and are between each band and the same band of the other spin at its k-point. A mean splitting is over a mesh of 1,009 k-points that is skewed to keep off the planes where symmetry allows no splitting. The largest splitting found in the top 1 eV of the filled states is 0.35 eV, between 0.00 and +0.34 eV from the Fermi level, at a point near k = (0.21, 0.32, 0). Bands are paired in order of energy, which understates a splitting where they cross. By BoltzTraP2, at 300 K and with one relaxation time for both spins, a current is polarised by up to 32%, one way roughly along [1 3 2] and the other way roughly along [1 −3 2]. Here k is in the reciprocal axes of the conventional cell.", "Its class and wave type belong to the distorted crystal, and can be others in space group P4_2/n, with which the relaxation began.", "The remaining notes are on the crystal's structure and ground state.", "The crystal's relaxation began in space group P4_2/n with 18 atoms in the primitive cell, and didn't keep that symmetry.", "Learned potentials relaxed some other structures of this formula and put them higher, and DFT didn't calculate them, so one may still be lower.", "Against the structure on which the magnetic orders were first compared, the lowest one's relaxation strains the crystal by up to 1.8% and shifts atoms by up to 0.12 Å."]}, "run_times": {"this_property": ["r²SCAN single point with band energies (18 atoms, 450 k-points, bands at 504 k-points, spin-polarised): 69 s on 16 vCPUs (AMD EPYC).", "BoltzTraP2, band interpolation and Boltzmann transport for one spin (18 atoms, 9 bands, 540 irreducible k-points): 3 s on 16 vCPUs (AMD EPYC).", "r²SCAN single point, 8 runs (spin-polarised): from 24 s (18 atoms, 192 k-points) to 2.7 min (36 atoms, 96 k-points) on 16 vCPUs (AMD EPYC), summing to 13 min.", "Together these used 3.7 vCPU-hours."]}}